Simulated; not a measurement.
{"formula": "SrBi(CO3)2", "space_group": "C2/c", "property": "orbital make-up of the electronic states", "method": {"name": "r²SCAN, with Löwdin's projections of the states", "program": "our DFT code", "known_error": "In our tests on 61 crystals, our DFT code and VASP agreed within 0.05 eV on a centre and 1 point on a share nine times in ten, but another choice of orbitals often changes a share by 10 to 60% of itself, and typically moves a centre by 0.1 eV, or by 0.3 for an early metal's d and 0.7 for a metal's p."}, "notes": ["Our DFT code projects the states on free atoms' orbitals, made orthogonal by Löwdin's method, and our own script averages over energy, so counts and shares are approximate.", "A shell's centre is the mean energy of the middle 80% of its filled states, over all its element's atoms, and its marks are the means around their 10% and 90% points. Its count includes its share of the bonds, so a formally empty shell has one too.", "What a shell has below the lowest energy that is counted, as in the 2s bands of N, O and F, is left out, so its count can be short.", "Energies are from the Fermi level, and states are counted down to −12 eV, or −17 for Bi 6s. A shell may have gaps between its marks, so its centre is a mean and needn't be a level. Weight in a distant band can pull a mark far out, and the centre too.", "Densities of states are of both spins, and are converged to about 5%, except beside narrow peaks and in dips. Those at the Fermi level are averaged over about 0.1 eV, so beside a steep edge they take in its tail.", "The rest of the states lies in shells that aren't named, such as most elements' outer s, or in no orbital, as between the atoms. Most metals' empty p shells aren't projected on, so their neighbours' counts and shares take in part of that weight.", "The empty d shell of Sr is projected on for the shares, and not for the counts.", "The d shell of Sr is wide enough to take in part of the neighbours' states, so its weight at the Fermi level can be too high.", "These states are calculated without spin–orbit coupling, which would split Bi 6p."], "caution": "The crystal's structure or ground state is in some doubt; see the notes after the results.", "structure": {"cell": {"a": 9.516, "b": 8.844, "c": 6.722, "beta": 107.8}, "sites": [["Sr", "4e", 0, 0.0764, 0.25], ["Bi", "4e", 0, 0.5336, 0.25], ["C", "8f", 0.2247, 0.1264, 0.6613], ["O", "8f", 0.1028, 0.1926, 0.6406], ["O", "8f", 0.1477, 0.3138, 0.2567], ["O", "8f", 0.221, -0.0127, 0.5952]], "relaxed_in": "r²SCAN", "starting_structure": "a calculated one from the Alexandria database"}, "values": {"filled_shells": {"Bi 6s": {"electrons_per_atom": 1.9, "centre_eV": -10.85, "lower_mark_eV": -12.4, "upper_mark_eV": -5.1}, "Bi 6p": {"electrons_per_atom": 1.8, "centre_eV": -3.88, "lower_mark_eV": -9.1, "upper_mark_eV": -0.7}, "C 2p": {"electrons_per_atom": 1.4, "centre_eV": -8.25, "lower_mark_eV": -8.9, "upper_mark_eV": -7.6}, "O 2p": {"electrons_per_atom": 4.7, "centre_eV": -5.44, "lower_mark_eV": -9.2, "upper_mark_eV": -3.1}}, "states_at_the_fermi_level_per_eV_per_atom": 0.022, "mean_states_per_eV_per_atom_in_ranges_from_the_fermi_level": {"−1.5 to 0 eV": 0.036, "−0.3 to 0 eV": 0.028, "0 to 0.3 eV": 0.025, "0 to 1.5 eV": 0.026}, "shares_at_the_fermi_level_percent": {"Bi 6p": 81, "O 2p": 10, "Bi 6s": 4, "C 2p": 2, "the rest": 3}, "states_at_the_fermi_level_per_eV_per_atom_of_its_element": {"Sr 4d": 0.001, "Bi 6s": 0.01, "Bi 6p": 0.18, "C 2p": 0.002, "O 2p": 0.004}}, "ground_state": {"method": "r²SCAN", "program": "our DFT code", "energy_above_hull_meV_per_atom": 87, "magnetic_order": "none"}, "notes_on_the_results": {"notes": ["Within 1.5 eV of the Fermi level the density of states, per eV and atom and averaged over about 0.1 eV, is highest (0.06) at the lower end of that range. Within 1.5 eV of the Fermi level it is lowest (0.022) at the Fermi level.", "The remaining notes are on the crystal's structure and ground state.", "The ground state's bands, in r²SCAN, touch or overlap only slightly, and that functional can close a real gap."]}, "run_times": {"this_property": ["Our DFT code, r²SCAN single point with density of states, 2 runs (20 atoms, 6×6×6 k-mesh, 1,210-point k-mesh for the density of states): 49 to 50 s each on 16 vCPUs (AMD EPYC).", "Of these, the runs added for the analysis of the shells (methods run: r²SCAN) used 13 vCPU-minutes.", "Of these, the runs added for the analysis of the Fermi level (methods run: r²SCAN) used 13 vCPU-minutes.", "A calculation may also rest on runs that weren't added for it."]}}